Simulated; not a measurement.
{"series": "Ions by the loss of O from WO2(NH2)ₙ, in the gas", "what_changes": "the number of NH2 ligands, n", "about": "These values are gathered from the members' own records, and the series may have further members that aren't given here. A pair of members is compared in the methods that have both. The methods disagree on it if two put it in opposite orders, each by more than any stated margin, and it's otherwise too close to tell if one is within that margin. Signs are counted likewise. A percentage is null where the mean size is within the margin. Agreement between methods doesn't show that they're right.", "quantities": [{"quantity": "the threshold at 0 K of dissociative attachment, with the electron on what is lost, in eV", "methods_and_checks": ["A threshold is the least energy that an electron has to bring for the parts at rest, with no barrier or resonance calculated, and a negative one means that the step gives out energy. Single points in PySCF, in a triple-zeta basis with diffuse functions (quadruple zeta for CCSD(T)), on ωB97X-D3(BJ) structures, with a shared spin–orbit shift and, unless the value is vertical, zero-point energy. A member may never have been made. Each ion has the lowest form that any start reached. Other isomers weren't searched for, and may lie lower. Thresholds of attachment aren't checked against measurements."], "members": [{"member": "e⁻ + WO2 → WO + O⁻", "note": "The methods disagree on the spin of WO: the singlet is lower in r²SCAN-D4, by up to 0.03 eV. The relaxed WO is taken as the triplet in every method. In ωB97M-V, WO2 is a mixture of spins (⟨S²⟩ is 0.44, against 0.00 for a pure singlet), and no energy is corrected for that.", "ωB97M-V": 5.09, "PBE0-D3(BJ)": 5.38, "r²SCAN-D4": 5.84, "B2GP-PLYP-D3(BJ)": 5.51, "CCSD(T)": 5.32}, {"member": "e⁻ + WO2(NH2) → WO(NH2) + O⁻", "ωB97M-V": 5.92, "PBE0-D3(BJ)": 5.95, "r²SCAN-D4": 6.2, "B2GP-PLYP-D3(BJ)": 6.3, "CCSD(T)": 6.11}, {"member": "e⁻ + WO2(NH2)2 → WO(NH2)2 + O⁻", "ωB97M-V": 5.56, "PBE0-D3(BJ)": 5.8, "r²SCAN-D4": 6.02, "B2GP-PLYP-D3(BJ)": 5.95, "CCSD(T)": 5.76}], "agreement": {"margin": 0.05, "all methods": {"on_each_member's_sign": {"agree": 3, "disagree": 0}, "on_each_pair's_order": {"agree": 3, "disagree": 0}}, "PBE0-D3(BJ) against ωB97M-V": {"on_each_member's_sign": {"agree": 3, "disagree": 0}, "on_each_pair's_order": {"agree": 3, "disagree": 0}, "mean_difference": 0.187, "mean_absolute_difference_as_percent_of_the_mean_size": 3.4, "mean_absolute_difference_in_changes_between_members_as_percent_of_their_mean_size": 31.3}, "r²SCAN-D4 against ωB97M-V": {"on_each_member's_sign": {"agree": 3, "disagree": 0}, "on_each_pair's_order": {"agree": 3, "disagree": 0}, "mean_difference": 0.497, "mean_absolute_difference_as_percent_of_the_mean_size": 9.0, "mean_absolute_difference_in_changes_between_members_as_percent_of_their_mean_size": 56.6}, "B2GP-PLYP-D3(BJ) against ωB97M-V": {"on_each_member's_sign": {"agree": 3, "disagree": 0}, "on_each_pair's_order": {"agree": 3, "disagree": 0}, "mean_difference": 0.397, "mean_absolute_difference_as_percent_of_the_mean_size": 7.2, "mean_absolute_difference_in_changes_between_members_as_percent_of_their_mean_size": 4.8}, "CCSD(T) against ωB97M-V": {"on_each_member's_sign": {"agree": 3, "disagree": 0}, "on_each_pair's_order": {"agree": 3, "disagree": 0}, "mean_difference": 0.207, "mean_absolute_difference_as_percent_of_the_mean_size": 3.7, "mean_absolute_difference_in_changes_between_members_as_percent_of_their_mean_size": 4.8}}}, {"quantity": "the threshold at 0 K of dissociative ionisation, in eV", "methods_and_checks": ["A threshold is the least energy that an electron has to bring for the parts at rest, with no barrier or resonance calculated, and a negative one means that the step gives out energy. Single points in PySCF, in a triple-zeta basis with diffuse functions (quadruple zeta for CCSD(T)), on ωB97X-D3(BJ) structures, with a shared spin–orbit shift and, unless the value is vertical, zero-point energy. A member may never have been made. Each ion has the lowest form that any start reached. Other isomers weren't searched for, and may lie lower. The check that follows covers only the members that are marked as within it. On 16 measured thresholds of dissociative ionisation (of halomethanes, three hydrides and three carbonyls), ωB97M-V is off by a mean of 0.25 eV (2.1%), which passes the limit of 3% that was set beforehand, as do its trends."], "members": [{"member": "e⁻ + WO2 → WO⁺ + O + 2 e⁻", "note": "CCSD(T) is unsure, since its triples move it by 0.71 eV for this value. In ωB97M-V, WO2 is a mixture of spins (⟨S²⟩ is 0.44, against 0.00 for a pure singlet), and no energy is corrected for that.", "ωB97M-V": 14.63, "PBE0-D3(BJ)": 14.49, "r²SCAN-D4": 14.91, "B2GP-PLYP-D3(BJ)": 14.77, "CCSD(T)": 14.68}, {"member": "e⁻ + WO2(NH2) → WO(NH2)⁺ + O + 2 e⁻", "note": "The singlet of WO(NH2)⁺ lies too close to its triplet to be sure of its spin.", "ωB97M-V": 15.09, "PBE0-D3(BJ)": 14.99, "r²SCAN-D4": 15.29, "B2GP-PLYP-D3(BJ)": 15.22, "CCSD(T)": 15.17}, {"member": "e⁻ + WO2(NH2)2 → WO(NH2)2⁺ + O + 2 e⁻", "ωB97M-V": 14.2, "PBE0-D3(BJ)": 14.13, "r²SCAN-D4": 14.36, "B2GP-PLYP-D3(BJ)": 14.37, "CCSD(T)": 14.27}], "agreement": {"margin": 0.05, "all methods": {"on_each_member's_sign": {"agree": 3, "disagree": 0}, "on_each_pair's_order": {"agree": 3, "disagree": 0}}, "PBE0-D3(BJ) against ωB97M-V": {"on_each_member's_sign": {"agree": 3, "disagree": 0}, "on_each_pair's_order": {"agree": 3, "disagree": 0}, "mean_difference": -0.103, "mean_absolute_difference_as_percent_of_the_mean_size": 0.7, "mean_absolute_difference_in_changes_between_members_as_percent_of_their_mean_size": 7.9}, "r²SCAN-D4 against ωB97M-V": {"on_each_member's_sign": {"agree": 3, "disagree": 0}, "on_each_pair's_order": {"agree": 3, "disagree": 0}, "mean_difference": 0.213, "mean_absolute_difference_as_percent_of_the_mean_size": 1.5, "mean_absolute_difference_in_changes_between_members_as_percent_of_their_mean_size": 13.5}, "B2GP-PLYP-D3(BJ) against ωB97M-V": {"on_each_member's_sign": {"agree": 3, "disagree": 0}, "on_each_pair's_order": {"agree": 3, "disagree": 0}, "mean_difference": 0.147, "mean_absolute_difference_as_percent_of_the_mean_size": 1.0, "mean_absolute_difference_in_changes_between_members_as_percent_of_their_mean_size": 4.5}, "CCSD(T) against ωB97M-V": {"on_each_member's_sign": {"agree": 3, "disagree": 0}, "on_each_pair's_order": {"agree": 3, "disagree": 0}, "mean_difference": 0.0667, "mean_absolute_difference_as_percent_of_the_mean_size": 0.5, "mean_absolute_difference_in_changes_between_members_as_percent_of_their_mean_size": 3.4}}}, {"quantity": "the threshold at 0 K of dissociative attachment, with the electron on what remains, in eV", "methods_and_checks": ["A threshold is the least energy that an electron has to bring for the parts at rest, with no barrier or resonance calculated, and a negative one means that the step gives out energy. Single points in PySCF, in a triple-zeta basis with diffuse functions (quadruple zeta for CCSD(T)), on ωB97X-D3(BJ) structures, with a shared spin–orbit shift and, unless the value is vertical, zero-point energy. A member may never have been made. Each ion has the lowest form that any start reached. Other isomers weren't searched for, and may lie lower. Thresholds of attachment aren't checked against measurements."], "members": [{"member": "e⁻ + WO2 → WO⁻ + O", "note": "In ωB97M-V, WO2 is a mixture of spins (⟨S²⟩ is 0.44, against 0.00 for a pure singlet), and no energy is corrected for that.", "ωB97M-V": 5.57, "PBE0-D3(BJ)": 5.7, "r²SCAN-D4": 6.16, "B2GP-PLYP-D3(BJ)": 6.05, "CCSD(T)": 5.78}, {"member": "e⁻ + WO2(NH2) → WO(NH2)⁻ + O", "note": "The methods disagree on the spin of WO(NH2)⁻: the singlet is lower in r²SCAN-D4, by up to 0.02 eV. The relaxed WO(NH2)⁻ is taken as the triplet in every method.", "ωB97M-V": 6.05, "PBE0-D3(BJ)": 6.23, "r²SCAN-D4": 6.73, "B2GP-PLYP-D3(BJ)": 6.44, "CCSD(T)": 6.19}, {"member": "e⁻ + WO2(NH2)2 → WO(NH2)2⁻ + O", "ωB97M-V": 6.51, "PBE0-D3(BJ)": 6.64, "r²SCAN-D4": 7.03, "B2GP-PLYP-D3(BJ)": 6.82, "CCSD(T)": 6.55}], "agreement": {"margin": 0.05, "all methods": {"on_each_member's_sign": {"agree": 3, "disagree": 0}, "on_each_pair's_order": {"agree": 3, "disagree": 0}}, "PBE0-D3(BJ) against ωB97M-V": {"on_each_member's_sign": {"agree": 3, "disagree": 0}, "on_each_pair's_order": {"agree": 3, "disagree": 0}, "mean_difference": 0.147, "mean_absolute_difference_as_percent_of_the_mean_size": 2.4, "mean_absolute_difference_in_changes_between_members_as_percent_of_their_mean_size": 5.3}, "r²SCAN-D4 against ωB97M-V": {"on_each_member's_sign": {"agree": 3, "disagree": 0}, "on_each_pair's_order": {"agree": 3, "disagree": 0}, "mean_difference": 0.597, "mean_absolute_difference_as_percent_of_the_mean_size": 9.9, "mean_absolute_difference_in_changes_between_members_as_percent_of_their_mean_size": 17.0}, "B2GP-PLYP-D3(BJ) against ωB97M-V": {"on_each_member's_sign": {"agree": 3, "disagree": 0}, "on_each_pair's_order": {"agree": 3, "disagree": 0}, "mean_difference": 0.393, "mean_absolute_difference_as_percent_of_the_mean_size": 6.5, "mean_absolute_difference_in_changes_between_members_as_percent_of_their_mean_size": 18.1}, "CCSD(T) against ωB97M-V": {"on_each_member's_sign": {"agree": 3, "disagree": 0}, "on_each_pair's_order": {"agree": 3, "disagree": 0}, "mean_difference": 0.13, "mean_absolute_difference_as_percent_of_the_mean_size": 2.2, "mean_absolute_difference_in_changes_between_members_as_percent_of_their_mean_size": 18.1}}}]}